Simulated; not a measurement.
{"formula": "TiSnO4", "space_group": "I4_1md", "property": "relaxed structure and formation energy", "method": {"name": "r²SCAN", "program": "dft", "known_error": "On oxides and halides in our tests, it missed measured formation enthalpies by 0.07 eV per atom and volumes by 1% on average. Its competing phases and elements may have used one too. Put on one zero, their energies agreed within 0.13 meV per atom in nine of ten, but about one magnetic run in fifty ended in another state."}, "notes": ["A learned potential took the relaxation's first steps, and DFT finished it. No distortion of lower symmetry was looked for, except any that an order of spins or orbitals brings, so the crystal may be unstable against one.", "The values with spin–orbit coupling rest on a further run, with no atom moved. All the others leave it out.", "The hull is built from a list of measured and predicted phases of these elements, in the same method. Most of those were relaxed by a learned potential and then loosely by DFT, which in a few left the potential's cell as it was.", "In our tests the cohesive energies of 22 transition metals missed by 0.4 eV per atom on average, and a compound carries its elements' errors in proportion.", "A label such as O1 counts that element's sites, in the structure's order.", "The formation energy is relative to ω-Ti (lower in r²SCAN than its usual form), grey Sn and O₂ molecules.", "The gap in r²SCAN is typically 20 to 30% too narrow, by our tests."], "values": {"formation_energy_eV_per_atom": -2.549, "energy_above_hull_meV_per_atom": 49, "cohesive_energy_eV_per_atom": 5.77, "band_gap_eV": 2.2, "gap_is_direct": true, "least_direct_gap_eV": 2.2, "density_g_per_cm3": 5.66, "volume_Å3_per_atom": 11.27, "magnetic_order": "none", "formation_energy_with_spin_orbit_eV_per_atom": -2.545, "band_gap_with_spin_orbit_eV": 2.2, "least_direct_gap_with_spin_orbit_eV": 2.2, "dimensions_of_bonding": 3, "is_polar": true, "nearest_neighbours_Å": {"Ti–O": 1.95, "Sn–O": 2.03}, "neighbours": {"Ti": "6 O (2 at 1.95, 2 at 1.96 and 2 at 2.01 Å) [TiO₆ octahedron, angles 81 to 98°]", "Sn": "6 O (2 at 2.03, 2 at 2.06 and 2 at 2.07 Å) [SnO₆ octahedron, angles 77 to 103°]", "O1": "1 Ti at 1.96 Å and 2 Sn at 2.03 and 2.06 Å", "O2": "2 Ti at 1.95 and 2.01 Å and 1 Sn at 2.07 Å"}, "shortest_distances_of_other_pairs_Å": {"Ti–Sn": 3.07, "Ti–Ti": 3.65, "Sn–Sn": 3.65}, "lowest_mixture_of_other_formulas": [{"formula": "SnO2", "space_group": "P4_2/mnm", "share_of_atoms": 0.5, "formation_energy_eV_per_atom": -1.869, "structure_is_from": "the Materials Project"}, {"formula": "TiO2", "space_group": "I4_1/amd", "share_of_atoms": 0.5, "formation_energy_eV_per_atom": -3.326, "structure_is_from": "the Materials Project"}], "energy_above_that_mixture_meV_per_atom": 49}, "structure": {"cell": {"a": 6.618, "c": 6.177}, "sites": [["Ti", "4a", 0, 0, 0], ["Sn", "4a", 0, 0, 0.4978], ["O", "8b", 0, 0.1932, 0.7589], ["O", "8b", 0, 0.1965, 0.2363]], "relaxed_in": "r²SCAN", "before_relaxation": {"source": "a calculated one from the Alexandria database", "space_group": "I4_1md", "cell": {"a": 6.705, "c": 6.238}, "sites": [["Ti", "4a", 0, 0, 0], ["Sn", "4a", 0, 0, 0.4968], ["O", "8b", 0, 0.1926, 0.7591], ["O", "8b", 0, 0.1959, 0.2338]]}}, "notes_on_the_results": {"notes": ["Through its 6 O, Ti shares edges with 2 Sn, and corners with 4 Ti (Ti–O–Ti 134°) and 4 Sn. Through its 6 O, Sn shares edges with 2 Ti, and corners with 4 Ti and 4 Sn (Sn–O–Sn 126°).", "Another structure of this formula, one from the Materials Project in space group Cmmm, lies 24 meV per atom below the crystal. That structure has a formation energy of −2.573 eV per atom and 11.3 Å³ per atom, and is listed with 6 atoms in its primitive cell. On its own mesh of k-points, that structure's gap is 2.2 eV in r²SCAN.", "The TiO₂ in the mixture lies 14 meV per atom below its usual form, which is in space group P4_2/mnm (COD 9001681).", "No moments survive from a start with parallel spins.", "The band gap is direct, at Γ."]}, "run_times": {"relaxation_and_ground_state": ["The learned potential PET-MAD, first guess at the structure, which DFT may not use (12 atoms): 13 s on 4 vCPUs (AMD EPYC).", "r²SCAN single point, 3 runs (12 atoms): from 5 s (45 k-points) to 11 s (256 k-points) on 4 vCPUs (AMD EPYC), summing to 24 s.", "r²SCAN relaxation (12 atoms, 4×4×4 k-mesh, 5 steps): 9 s on 4 vCPUs (AMD EPYC).", "r²SCAN single point with band energies, 2 runs (12 atoms, 4×4×4 k-mesh): 7 s (bands at 3 k-points) and 11 s (bands at 59 k-points) on 4 vCPUs (AMD EPYC).", "r²SCAN+SOC single point with band energies (12 atoms, 45 k-points, bands at 8 k-points): 15 s on 4 vCPUs (AMD EPYC).", "Together these used 5.3 vCPU-minutes."]}}